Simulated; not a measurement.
{"formula": "C10H18CaCl2F2N2O4", "space_group": "P2_1", "property": "relaxed structure and formation energy", "method": {"name": "r²SCAN+rVV10", "program": "dft", "known_error": "On molecular and organic crystals with hydrogen in our tests, none with a Hubbard U, it put 14 formation energies 0.1 eV per atom below their measured enthalpies, and made volumes 5% too small, on average. Its competing phases and elements may have used any of our builds. Put on one zero, their energies agreed within 0.13 meV per atom in nine of ten, but about one magnetic run in fifty ended in another state."}, "notes": ["The hull is built from a list of measured and predicted phases of these elements, in the same method. Most of those were relaxed by a learned potential and then loosely by DFT, which in a few left the potential's cell as it was.", "The formation energy leaves out zero-point energy, which matters with so much hydrogen, and in our tests those of compounds rich in N–H bonds lay 0.06 to 0.19 eV per atom below their measured enthalpies.", "An organic compound can lie far above the hull and still keep, since its bonds change only over high barriers.", "The groups are judged by their atoms' distances, and leave out bonds to metals.", "A label such as C1 counts that element's sites, in the structure's order.", "Our list of phases has no other structure of this formula, so none was compared.", "The gap in r²SCAN+rVV10 is typically 20 to 30% too narrow, by our tests."], "caution": "Some of these results are doubtful; see the notes after them.", "values": {"formation_energy_eV_per_atom": -0.686, "energy_above_hull_meV_per_atom": 206, "cohesive_energy_eV_per_atom": 4.45, "band_gap_eV": 5.16, "gap_is_direct": true, "least_direct_gap_eV": 5.16, "density_g_per_cm3": 1.51, "volume_Å3_per_atom": 10.69, "magnetic_order": "none", "covalent_groups_of_non_metals_per_formula_unit": {"C10H14F2N2O2": 1, "H2O": 2}, "dimensions_of_bonding": 1, "is_polar": true, "nearest_neighbours_Å": {"O–H": 0.97, "N–H": 1.02, "C–H": 1.08, "C–O": 1.24, "C–C": 1.32, "C–F": 1.32, "C–N": 1.32, "H–Cl": 2.15, "Ca–O": 2.27}, "neighbours": {"Ca": "4 O at 2.27 to 2.35 Å and 2 Cl at 2.69 and 2.76 Å [CaO₄Cl₂ octahedron, angles 77 to 98°]", "C1": "1 H at 1.08 Å and 2 C at 1.32 and 1.49 Å (C–C–C 124°)", "C2": "1 C at 1.32 Å and 2 F at 1.32 and 1.33 Å", "C3": "2 H at 1.09 Å (109° apart), 1 N at 1.46 Å and 1 C at 1.54 Å (N–C–C 104°)", "C4 and C10": "1 O at 1.24 Å, 1 N at 1.32 to 1.34 Å (O–C–N 122 to 125°) and 1 C at 1.51 to 1.53 Å", "C5": "1 H at 1.09 Å and 3 C (1 at 1.49 and 2 at 1.54 Å)", "C6": "3 H at 1.09 Å and 1 C at 1.52 Å", "C7": "1 H at 1.10 Å, 1 N at 1.45 Å and 2 C at 1.53 Å", "C8 and C9": "2 H at 1.09 Å (106 to 108° apart) and 2 C at 1.51 to 1.54 Å (C–C–C 105 to 113°)", "O1 and O2": "1 C at 1.24 Å and 1 Ca at 2.27 to 2.31 Å", "O3 and O4": "2 H at 0.97 to 0.98 Å (106 to 107° apart) and 1 Ca at 2.34 to 2.35 Å", "N1": "2 H at 1.02 Å (117° apart) and 1 C at 1.32 Å", "N2": "3 C (1 at 1.34, 1 at 1.45 and 1 at 1.46 Å)", "H1, H3, H4, H7, H10, H11, H12, H14, H15, H16, H17 and H18": "1 C at 1.08 to 1.10 Å", "H2 and H5": "1 N at 1.02 Å, facing 1 Cl at 2.26 to 2.29 Å (N–H···Cl 158 to 172°)", "H6, H8 and H13": "1 O at 0.97 to 0.98 Å, facing 1 Cl at 2.15 to 2.20 Å (O–H···Cl 163 to 175°)", "H9": "1 O at 0.97 Å, facing 1 Cl at 2.26 Å (O–H···Cl 177°)", "Cl1": "1 H at 2.15 Å (bonded to another atom) and 1 Ca at 2.69 Å", "Cl2": "4 H at 2.18 to 2.29 Å (bonded to other atoms) and 1 Ca at 2.76 Å", "F1 and F2": "1 C at 1.32 to 1.33 Å"}, "lowest_mixture_of_other_formulas": [{"formula": "H2O", "space_group": "R-3", "share_of_atoms": 0.308, "formation_energy_eV_per_atom": -1.067, "structure_is_from": "the Materials Project"}, {"formula": "NH4Cl", "space_group": "P-43m", "share_of_atoms": 0.308, "formation_energy_eV_per_atom": -0.706, "structure_is_from": "the Materials Project"}, {"formula": "C", "share_of_atoms": 0.244}, {"formula": "CaF2", "space_group": "Fm-3m", "share_of_atoms": 0.077, "formation_energy_eV_per_atom": -4.289, "structure_is_from": "the Materials Project"}, {"formula": "CH4", "space_group": "I-43m", "share_of_atoms": 0.064, "formation_energy_eV_per_atom": -0.258, "structure_is_from": "the Materials Project"}], "energy_above_that_mixture_meV_per_atom": 206}, "structure": {"cell": {"a": 5.842, "b": 8.927, "c": 16.138, "beta": 97.94}, "sites": [["Ca", "2a", 0.0452, -0.0089, 0.1165], ["C", "2a", 0.0167, 0.4752, 0.5716], ["C", "2a", 0.1121, 0.9946, 0.5015], ["C", "2a", 0.1781, 0.6834, 0.6664], ["C", "2a", 0.2492, 0.8151, 0.8377], ["C", "2a", 0.2267, 0.5656, 0.601], ["C", "2a", 0.3113, 0.4531, 0.3099], ["C", "2a", 0.4432, 0.8133, 0.7829], ["C", "2a", 0.4898, 0.9625, 0.7417], ["C", "2a", 0.4276, 0.4741, 0.6473], ["C", "2a", 0.4647, 0.0758, 0.2837], ["O", "2a", 0.1716, 0.6941, 0.8599], ["O", "2a", 0.2782, 0.0543, 0.2387], ["O", "2a", 0.2949, 0.1175, 0.038], ["O", "2a", 0.3048, 0.8039, 0.0885], ["N", "2a", 0.1711, 0.9456, 0.8602], ["N", "2a", 0.3965, 0.6941, 0.7217], ["H", "2a", -0.0401, 0.3929, 0.6137], ["H", "2a", 0.0474, 0.947, 0.8988], ["H", "2a", 0.0415, 0.6462, 0.7017], ["H", "2a", 0.1291, 0.7917, 0.6381], ["H", "2a", 0.224, 0.0465, 0.8405], ["H", "2a", 0.2736, 0.7013, 0.0699], ["H", "2a", 0.1517, 0.4214, 0.2704], ["H", "2a", 0.3057, 0.224, 0.0261], ["H", "2a", 0.4286, 0.0691, 1.0197], ["H", "2a", 0.3326, 1.0028, 0.7034], ["H", "2a", 0.2854, 0.6239, 0.5482], ["H", "2a", 0.2825, 0.5617, 0.3377], ["H", "2a", 0.4628, 0.8031, 0.1184], ["H", "2a", 0.3668, 0.3748, 0.6775], ["H", "2a", 0.3451, 0.3712, 0.3604], ["H", "2a", 0.4454, 0.9391, 0.3921], ["H", "2a", 0.4014, 0.2792, 0.1755], ["H", "2a", 0.5331, 0.0452, 0.7913], ["Cl", "2a", 0.2032, 0.2928, 0.8073], ["Cl", "2a", 0.2618, 0.4658, 0.0287], ["F", "2a", 0.0719, 1.0907, 0.5602], ["F", "2a", 0.3054, 0.9198, 0.5275]], "relaxed_in": "r²SCAN+rVV10", "before_relaxation": {"source": "a measured one from the Crystallography Open Database", "space_group": "P2_1", "cell": {"a": 5.948, "b": 9.012, "c": 17.114, "beta": 99.35}, "sites": [["Ca", "2a", 0.0415, 0, 0.1074], ["C", "2a", 0.0515, 0.4234, 0.604], ["C", "2a", 0.066, 0.9052, 0.463], ["C", "2a", 0.1774, 0.6615, 0.6761], ["C", "2a", 0.2292, 0.8162, 0.8359], ["C", "2a", 0.2408, 0.532, 0.6247], ["C", "2a", 0.386, 0.4584, 0.3161], ["C", "2a", 0.4106, 0.8208, 0.7819], ["C", "2a", 0.4262, 0.9647, 0.7351], ["C", "2a", 0.4514, 0.4623, 0.6741], ["C", "2a", 0.4588, 0.0822, 0.2648], ["O", "2a", 0.1706, 0.6969, 0.8607], ["O", "2a", 0.2813, 0.0769, 0.2197], ["O", "2a", 0.2877, 0.1233, 0.0335], ["O", "2a", 0.3048, 0.8121, 0.0904], ["N", "2a", 0.1408, 0.9422, 0.855], ["N", "2a", 0.3872, 0.6909, 0.7308], ["H", "2a", 0.0171, 0.3635, 0.6447], ["H", "2a", 0.0394, 0.9423, 0.8855], ["H", "2a", 0.0555, 0.6331, 0.7045], ["H", "2a", 0.13, 0.748, 0.6439], ["H", "2a", 0.1844, 0.0245, 0.8369], ["H", "2a", 0.2326, 0.7349, 0.0718], ["H", "2a", 0.2416, 0.4425, 0.283], ["H", "2a", 0.2569, 0.2164, 0.031], ["H", "2a", 0.2701, 0.0877, 0.9864], ["H", "2a", 0.2811, 0.9827, 0.7014], ["H", "2a", 0.2825, 0.5722, 0.5758], ["H", "2a", 0.3822, 0.5503, 0.3442], ["H", "2a", 0.3901, 0.8419, 0.0581], ["H", "2a", 0.4114, 0.3727, 0.7001], ["H", "2a", 0.4161, 0.3783, 0.3534], ["H", "2a", 0.4353, 0.938, 0.3588], ["H", "2a", 0.4424, 0.3102, 0.1832], ["H", "2a", 0.4556, 0.0471, 0.7718], ["Cl", "2a", 0.1873, 0.2977, 0.8203], ["Cl", "2a", 0.2653, 0.4735, 0.0309], ["F", "2a", 0.0299, 0.9672, 0.5291], ["F", "2a", 0.2401, 0.812, 0.4834]]}}, "measured": ["The calculation began from the structure of COD 7215963 (Grepioni et al., CrystEngComm, 2014, doi:10.1039/c4ce00409d)."], "notes_on_the_results": {"notes": ["DFT reaches this structure both by itself and after a learned potential has taken the relaxation's first steps. No distortion of lower symmetry was looked for, except any that an order of spins or orbitals brings, so the crystal may be unstable against one.", "The crystal's relaxation moved far from the starting structure.", "Its volume ends 8% smaller than in the measured structure from which it began. The calculation leaves out thermal and zero-point expansion.", "The strongest bonds, judged by their lengths, form chains, and the shortest contact between those is H–Cl at 2.18 Å. Between atoms other than H it is O–Cl at 3.12 Å.", "The formation energy is relative to fcc Ca, graphite, O₂ molecules, N₂ molecules, H₂ molecules, Cl₂ molecules and F₂ molecules.", "No moments survive from a start with parallel spins.", "The band gap is direct, at Γ. The valence bands are as high at the zone-boundary point k = (0, 0, 0.5), to within 0.01 eV. Here k is in the reciprocal axes of the conventional cell."]}, "run_times": {"relaxation_and_ground_state": ["The learned potential PET-MAD, first guess at the structure, which DFT may not use (78 atoms): 69 s on 4 vCPUs (AMD EPYC).", "r²SCAN+rVV10 single point, 2 runs (78 atoms, 12 k-points, spin-polarised): 32 to 36 s each on 16 vCPUs (AMD EPYC).", "r²SCAN+rVV10 relaxation, 6 runs (78 atoms): from 18 s (12 k-points, 2 steps) to 1.8 min (12 k-points, 18 steps) on 16 vCPUs (AMD EPYC), summing to 6.3 min.", "r²SCAN+rVV10 single point with band energies, 2 runs (78 atoms, 12 k-points): 28 s (bands at 11 k-points) and 78 s (bands at 62 k-points) on 16 vCPUs (AMD EPYC).", "Together these used 2.5 vCPU-hours."]}}